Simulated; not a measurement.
{"formula": "Na3La2(BO3)3", "space_group": "Amm2", "property": "surface energy and band edges", "of": {"face": "(1 1 1)", "terminations": ["Na (out of NaLaO), with Na at 0.65 Å beneath it as cut", "LaO (out of NaLaO), with O at 0.16 Å beneath it as cut"]}, "method": {"name": "r²SCAN on a slab", "program": "dft"}, "notes": ["The cut shares one plane's atoms unevenly between the two sides, and a face that ends in a whole plane can have very different values.", "The cut breaks 14.8 Na–O (2.35 to 3.00 Å) and 13.0 La–O (2.45 to 2.70 Å) bonds per nm², for the two new faces together.", "The slab's two sides differ, so its energy and stress are their means, and any pair of numbers is in the order of the terminations.", "The slab is bare and stoichiometric. A learned potential (PET-OMat) chose its cut.", "The remaining notes are on the crystal's structure and ground state.", "The gap in r²SCAN is typically 20 to 30% too narrow, by our tests."], "caution": "Some of these results are doubtful; see the notes after them.", "structure": {"cell": {"a": 5.145, "b": 11.321, "c": 7.293}, "sites": [["Na", "2a", 0, 0, 0], ["Na", "2a", 0, 0, 0.4152], ["Na", "2b", 0.5, 0, 0.664], ["La", "4e", 0.5, 0.2128, 0.2892], ["B", "2b", 0.5, 0, 0.0614], ["B", "4d", 0, 0.215, 0.6118], ["O", "2b", 0.5, 0, 0.252], ["O", "4d", 0, 0.1744, 0.1923], ["O", "4e", 0.5, 0.1048, 0.9691], ["O", "8f", 0.233, 0.1586, 0.5774]], "relaxed_in": "r²SCAN", "starting_structure": "a calculated one from the Materials Project", "slab": {"atoms": 85, "thickness_A": 19.7, "surface_cell": {"a": 6.73, "b": 8.47, "gamma": 70.8}}}, "values": {"mean_surface_energy_J_per_m2": null, "ionisation_energy_eV": null, "electron_affinity_eV": null}, "ground_state": {"method": "r²SCAN", "program": "dft", "energy_above_hull_meV_per_atom": 0, "magnetic_order": "none"}, "notes_on_the_results": {"notes": ["As cut, the slab has an electric field inside, from a polar cut or from charge that passes between its sides, and it wasn't relaxed. Another termination of this face needn't have one. Such a field tilts a slab's levels, and makes its energy depend on its thickness. So its figures are unreliable, and none is given as a value."], "on_the_method": {"known_error": "None applies, since it gives no value."}}, "run_times": {"this_property": ["The learned potential PET-OMat, first guess at the structure, which DFT may not use (17 atoms): 13 s on 4 vCPUs (AMD EPYC).", "The learned potential PET-OMat, screening and relaxations of candidate slabs, 5 runs (at most 128 atoms): from 2.4 min (1 face) to 13 min (12 faces) on 16 vCPUs (AMD EPYC), summing to 29 min.", "r²SCAN single point, 15 runs: from 15 s (51 atoms, 12 k-points, cell with vacuum) to 5.4 min (85 atoms, 63 k-points, cell with vacuum) on 16 vCPUs, summing to 30 min.", "r²SCAN single point, 7 runs: from 14 s (17 atoms, 48 k-points) to 30 s (34 atoms, 6 k-points, cell with vacuum) on 4 vCPUs, summing to 2.4 min.", "r²SCAN relaxation in a fixed cell, 2 runs (12 k-points, cell with vacuum): 18 s (34 atoms, 6 steps) and 36 s (51 atoms, 7 steps) on 16 vCPUs (AMD EPYC).", "r²SCAN single point with band energies (51 atoms, 12 k-points, bands at 22 k-points, cell with vacuum): 38 s on 16 vCPUs (AMD EPYC).", "r²SCAN single point with band energies (17 atoms, 36 k-points, bands at 1 k-point): 9 s on 4 vCPUs (AMD EPYC).", "HSE06 single point with band energies (17 atoms, 36 k-points, bands at 1 k-point): 14 s on 16 vCPUs (AMD EPYC).", "HSE06 single point (34 atoms, 6 k-points, cell with vacuum): 38 s on 16 vCPUs (AMD EPYC).", "Together these used 17 vCPU-hours.", "These runs were for 7 cuts of its faces together."]}}